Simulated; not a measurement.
{"case": "Be in place of Ga at the interface of Pt(001) on GaN(0001)", "method": "The results below are calculated by density functional theory, and not measured. Each follows the name of its functional. The learned potential PET-MAD relaxed 102 starting structures. From its lowest and displacements of the best, r²SCAN in our DFT code (PAW, 500 eV, Gaussian smearing of 0.1 eV) relaxed 19 to 0.02 eV/Å on a shifted 4×2 k-mesh, and gave the listed sites' values on 7×4. The slab has a dipole correction. Its two ends are held, at the distance that PET-MAD's relaxation or else the clean cell gave, unless r²SCAN's stress across it was over 0.3 GPa and so reset that. HSE06, also in our DFT code, ran on the whole cell at r²SCAN's structures. Its value is its difference from r²SCAN on 2×2, added to r²SCAN's. Taking that on 2×2 with another shift instead moves the energies and shifts that are given by up to 0.01 eV. For 4 of HSE06's sites our DFT code warned that a state with a gap or unpaired electrons might lie lower, which wasn't pursued. Band edges are the bulk crystal's in the same functional, placed in the cell by the potential at its atoms. For the lower density, only each region's lowest site, and any undistorted rival of a distorted one, were relaxed again by r²SCAN in a wider cell, with spin where they had it and values on 3×3. The meshes leave a change of under about 0.03 eV between the densities unresolved. A site has spin only where a moment is given. Nothing has spin–orbit coupling.", "check_against_measurements": "Too few measurements were found to check this method on compounds: r²SCAN missed 5 measured shifts of the barrier, all but one by hydrogen at an unknown density, by 0.06 eV (root mean square), against 0.14 eV for guessing no change. At contacts on Si and Ge the same method failed its checks of both segregation energies and shifts. No measurement tested a segregation or partition energy at a contact on a compound, which site is lowest, the barriers themselves, or any value in HSE06 or at the lower density.", "numerical_checks": "In 24 cases at contacts, r²SCAN single points in VASP came within 0.08 eV of our DFT code's for one segregation energy each and any shift, and a finer k-mesh moved those by up to 0.04 eV. A longer search found no lower site for that energy but for a form of Se in Si that only a dense sheet can take. A slab thinner by a fifth moved four dopants' energies at one contact by up to 0.07 eV from the semiconductor's interior and 0.13 eV from the metal's.", "limits": "This is one ordered interface at 0 K, with one dopant atom in each cell. It has no steps, dislocations, vacancies, clusters or second phases, which can dominate a real sample, and nothing tests whether so much of the dopant would dissolve.", "interface": "Calculated figures here are r²SCAN's, unless another method is named. Pt (fcc, space group Fm-3m, with a = 3.94 Å before straining) is laid with its (001) face on GaN(0001), and its [1 1 0] direction along the semiconductor's [−2 1 1 0]. The semiconductor has r²SCAN's own lattice, and the contact is strained to fit it, by +1.7% along that direction and −1.1% across it, with a shear strain of 3.1%. This orientation was picked because it fits a small cell, and needn't be the one in which a real film grows. The GaN ends in a plane of 8 Ga. The next plane has 9 Pt, and the one over it 9 Pt. The bonds from the semiconductor to the contact, up to 1.2 times the sum of the covalent radii, are 12 Ga–Pt of 2.46 to 3.04 Å. The slab has 24 Å of the semiconductor under 14 Å of the contact. The contact's far face is held on the strained crystal's sites, and is bare. The clean slab is calculated without spin, though r²SCAN would give the contact moments of up to 0.3 μB an atom, which the real metal lacks. Hydrogen closes 6 of the 8 bonds of the semiconductor's far face, and lone pairs fill the rest. A thick or doped crystal would screen the semiconductor's polarisation, but this slab doesn't, so an electron's energy falls by 0.035 eV for each Å of depth. The learned potential PET-MAD searched over where the contact begins and how the two lie, with single atoms of Pt added or removed, and r²SCAN relaxed 4 of its lowest structures. The lowest of those was taken. Short anneals with that potential then found no lower arrangement of the same atoms. The search may have missed a lower structure, and kept only abrupt ones, so any mixing or further reaction of the two crystals is left out. The structure wasn't compared with a measured one.", "definitions": "The segregation energy is that of the cell with Be on the lowest site found at the interface, less that with it on the lowest found in one side's interior, both in place of Ga. It is negative where the dopant prefers the interface, which reaches from about 4.0 Å under the boundary to 4.1 Å over it. The boundary is the height at which GaN, below, meets Pt. The energies in sites count from that lowest site at the interface. Every cell is neutral and has one dopant, so in an interior too the dopants form a sheet. Its carriers can pass to the other side, 1 to 2 nm away, so that reference isn't a bulk crystal's at a set Fermi level. The shift is the doped cell's barrier for electrons less the clean cell's, from the electrostatic potential at the deep atoms of each side, so that it includes any band bending in the first 1 to 2 nm. The barrier for holes changes by as much the other way. A barrier lies between the Fermi level and a band edge of bulk GaN, and is negative where the Fermi level is in that band. It wasn't tried in place of N or Pt or as an interstitial, where it may lie lower.", "warnings": ["HSE06 had a coarse k-mesh here, on which other contacts' shifts were up to about 0.1 eV off.", "Inside GaN the dopant trades some charge with Pt, which lowers that reference by an amount that depends on its depth and density.", "Some of these results are doubtful; see the notes after them."], "dopant_density_in_1e14_per_cm2": 1.42, "segregation_energy_eV": {"from the interior of GaN": {"r2SCAN": -0.59, "HSE06": -0.87}}, "electron_barrier_shift_eV": {"r2SCAN": 0.07, "HSE06": 0.07}, "lowest_site_at_the_interface": {"relaxed_in": "r2SCAN", "place": "the first atomic layer of GaN", "sort": "in place of Ga", "height_over_the_boundary_A": -1.6, "neighbours": "3 N at 1.72 to 1.74 Å and 1 Pt at 2.80 Å", "replaces_atom": 136}, "barriers_eV": {"r2SCAN": {"clean": {"for electrons": 1.58, "for holes": 0.77}, "doped": {"for electrons": 1.65, "for holes": 0.7}}, "HSE06": {"clean": {"for electrons": 2.04, "for holes": 1.16}, "doped": {"for electrons": 2.11, "for holes": 1.09}}}, "at_a_lower_density_in_r2SCAN": {"dopant_density_in_1e14_per_cm2": 0.71, "segregation_energy_eV": {"from the interior of GaN": -0.32}, "electron_barrier_shift_eV": 0.03, "neighbours_at_the_interface": "3 N at 1.72 to 1.73 Å and 1 Pt at 2.82 Å"}, "sites": [{"relaxed_in": "r2SCAN", "place": "the interior of GaN", "sort": "in place of Ga", "height_over_the_boundary_A": -14.2, "neighbours": "4 N at 1.82 to 1.85 Å", "replaces_atom": 71, "counts_as_the_interface": false, "energy_eV": {"r2SCAN": 0.59, "HSE06": 0.87}, "raises_the_upper_ends_levels_against_the_lowers_by_eV": {"r2SCAN": -1.37}}, {"relaxed_in": "r2SCAN", "place": "the fifth atomic layer of GaN", "sort": "in place of Ga", "height_over_the_boundary_A": -6.4, "neighbours": "4 N at 1.81 to 1.86 Å", "replaces_atom": 145, "counts_as_the_interface": false, "energy_eV": {"r2SCAN": 0.31}, "raises_the_upper_ends_levels_against_the_lowers_by_eV": {"r2SCAN": -0.97}}, {"relaxed_in": "r2SCAN", "place": "the third atomic layer of GaN", "sort": "in place of Ga", "height_over_the_boundary_A": -3.9, "neighbours": "4 N at 1.81 to 1.86 Å", "replaces_atom": 137, "counts_as_the_interface": true, "energy_eV": {"r2SCAN": 0.13, "HSE06": 0.23}, "electron_barrier_shift_eV": {"r2SCAN": 0.52, "HSE06": 0.59}}, {"relaxed_in": "r2SCAN", "place": "the first atomic layer of GaN", "sort": "in place of Ga", "height_over_the_boundary_A": -1.6, "neighbours": "3 N at 1.73 to 1.75 Å", "replaces_atom": 154, "moved_off_that_site_A": 0.5, "counts_as_the_interface": true, "energy_eV": {"r2SCAN": 0.05}, "electron_barrier_shift_eV": {"r2SCAN": 0.01}}, {"relaxed_in": "r2SCAN", "place": "the first atomic layer of GaN", "sort": "in place of Ga", "height_over_the_boundary_A": -1.6, "neighbours": "3 N at 1.72 to 1.75 Å", "replaces_atom": 160, "moved_off_that_site_A": 0.4, "counts_as_the_interface": true, "energy_eV": {"r2SCAN": 0.03}, "electron_barrier_shift_eV": {"r2SCAN": 0.04}}, {"relaxed_in": "r2SCAN", "place": "the first atomic layer of GaN", "sort": "in place of Ga", "height_over_the_boundary_A": -1.6, "neighbours": "3 N at 1.72 to 1.74 Å and 1 Pt at 2.80 Å", "replaces_atom": 136, "counts_as_the_interface": true, "energy_eV": {"r2SCAN": 0.0, "HSE06": 0.0}, "electron_barrier_shift_eV": {"r2SCAN": 0.07, "HSE06": 0.07}}, {"relaxed_in": "r2SCAN", "place": "the first atomic layer of GaN", "sort": "in place of Ga", "height_over_the_boundary_A": -1.6, "neighbours": "3 N at 1.72 to 1.75 Å and 1 Pt at 2.83 Å", "replaces_atom": 124, "counts_as_the_interface": true, "energy_eV": {"r2SCAN": 0.02, "HSE06": 0.01}, "electron_barrier_shift_eV": {"r2SCAN": 0.05, "HSE06": 0.05}}], "change_in_an_electrons_potential_energy": {"about": "In r²SCAN, with the dopant on that lowest site: the median over the other atoms in slices of 4 Å, against the deep atoms of GaN.", "height_over_the_boundary_A": [-25, -22, -18, -14, -10, -6, -2, 2, 6, 10, 14], "eV": [0.0, 0.0, 0.0, 0.0, 0.0, 0.0, 0.0, -0.07, -0.07, -0.06, -0.06]}, "structures": {"about": "Cartesian positions in Å, both relaxed in r²SCAN. The doped one has the lowest site at the interface, and began from PET-MAD's relaxed structure. Atoms count from 1.", "cell": [[-6.3657, 0.0, 0.0], [3.1829, -11.0258, 0.0], [0.0, 0.0, 54.1248]], "boundary_z": 32.68, "held_atoms": [1, 2, 9, 10, 17, 18, 25, 26, 33, 34, 41, 42, 49, 50, 57, 58, 65, 66, 67, 68, 69, 70, 197, 198, 202, 203, 207, 208, 212, 213, 217, 218, 222, 223, 227, 228, 232, 233, 237, 238], "clean": ["Ga -1.649 -8.306 8.101", "N -3.176 -9.184 7.463", "Ga -1.585 -8.269 13.302", "N -1.578 -8.264 10.058", "Ga -3.175 -9.188 10.697", "N -3.175 -9.186 12.650", "N -1.583 -8.268 15.248", "Ga -3.174 -9.186 15.897", "Ga -3.176 -5.510 8.145", "N 1.597 -6.432 7.519", "Ga -3.175 -5.511 13.305", "N -3.175 -5.512 10.062", "Ga 1.591 -6.435 10.714", "N 1.600 -6.430 12.658", "N -3.174 -5.511 15.250", "Ga 1.600 -6.430 15.896", "Ga -4.839 -2.793 8.101", "N 0.007 -3.677 7.460", "Ga -4.768 -2.756 13.302", "N -4.759 -2.751 10.058", "Ga 0.008 -3.673 10.696", "N 0.008 -3.673 12.649", "N -4.766 -2.755 15.248", "Ga 0.009 -3.673 15.897", "Ga 1.663 -8.306 8.101", "N 0.007 -9.188 7.520", "Ga 1.601 -8.269 13.302", "N 1.593 -8.264 10.058", "Ga 0.008 -9.176 10.714", "N 0.008 -9.187 12.657", "N 1.600 -8.268 15.248", "Ga 0.009 -9.186 15.896", "Ga 0.007 -5.437 8.101", "N -1.583 -6.432 7.519", "Ga 0.008 -5.509 13.302", "N 0.008 -5.519 10.058", "Ga -1.575 -6.435 10.714", "N -1.584 -6.430 12.658", "N 0.009 -5.511 15.248", "Ga -1.582 -6.430 15.896", "Ga -1.513 -2.793 8.100", "N -3.176 -3.670 7.521", "Ga -1.582 -2.756 13.302", "N -1.592 -2.751 10.058", "Ga -3.175 -3.664 10.714", "N -3.175 -3.675 12.658", "N -1.582 -2.755 15.248", "Ga -3.174 -3.673 15.896", "Ga -3.176 -0.007 8.143", "N -4.768 -0.919 7.519", "Ga 0.008 -11.024 13.306", "N 0.008 -11.022 10.061", "Ga -4.771 -0.923 10.715", "N -4.765 -0.917 12.658", "N 0.009 -11.024 15.250", "Ga -4.766 -0.917 15.896", "Ga -3.176 -10.942 8.103", "N -1.583 -0.919 7.519", "Ga -3.175 -11.022 13.302", "N -6.358 -0.009 10.060", "Ga -1.580 -0.923 10.715", "N -1.584 -0.917 12.658", "N -3.174 -11.023 15.248", "Ga -1.582 -0.917 15.896", "H 1.614 -6.422 6.500", "H 0.007 -9.207 6.501", "H -1.600 -6.422 6.501", "H -3.176 -3.690 6.503", "H -4.783 -0.908 6.500", "H -1.569 -0.908 6.500", "Ga -1.582 -8.267 18.490", "N -3.174 -9.186 17.842", "Ga -1.581 -8.267 23.675", "N -1.582 -8.267 20.436", "Ga -3.173 -9.186 21.083", "N -3.173 -9.186 23.029", "Ga -3.174 -5.511 18.489", "N 1.601 -6.430 17.842", "Ga -3.173 -5.510 23.675", "N -3.173 -5.510 20.435", "Ga 1.601 -6.429 21.083", "N 1.601 -6.429 23.029", "Ga -4.765 -2.754 18.490", "N 0.009 -3.673 17.842", "Ga -4.764 -2.754 23.676", "N -4.765 -2.754 20.436", "Ga 0.010 -3.673 21.083", "N 0.010 -3.673 23.029", "Ga 1.601 -8.267 18.490", "N 0.009 -9.186 17.842", "Ga 1.601 -8.267 23.677", "N 1.601 -8.267 20.436", "Ga 0.010 -9.186 21.083", "N 0.010 -9.186 23.029", "Ga 0.009 -5.511 18.490", "N -1.582 -6.430 17.842", "Ga 0.010 -5.510 23.677", "N 0.010 -5.510 20.435", "Ga -1.582 -6.429 21.083", "N -1.581 -6.429 23.029", "Ga -1.582 -2.754 18.490", "N -3.174 -3.673 17.842", "Ga -1.581 -2.754 23.677", "N -1.582 -2.754 20.436", "Ga -3.173 -3.673 21.083", "N -3.173 -3.672 23.029", "Ga 0.009 -11.024 18.489", "N -4.765 -0.917 17.842", "Ga 0.010 -11.023 23.676", "N 0.010 -11.023 20.435", "Ga -4.765 -0.916 21.083", "N -4.764 -0.916 23.029", "Ga -3.174 -11.024 18.490", "N -1.582 -0.917 17.842", "Ga -3.173 -11.023 23.677", "N -3.173 -11.023 20.436", "Ga -1.582 -0.916 21.083", "N -1.581 -0.916 23.029", "Ga -1.578 -8.263 28.872", "N -1.581 -8.267 25.621", "Ga -3.171 -9.185 26.271", "N -3.170 -9.183 28.218", "N -1.579 -8.266 30.824", "Ga -3.178 -9.185 31.473", "Ga -3.167 -5.508 28.869", "N -3.173 -5.510 25.620", "Ga 1.603 -6.428 26.270", "N 1.604 -6.426 28.217", "N -3.170 -5.511 30.820", "Ga 1.592 -6.430 31.453", "Ga -4.758 -2.753 28.869", "N -4.764 -2.753 25.622", "Ga 0.011 -3.672 26.271", "N 0.013 -3.671 28.217", "N -4.758 -2.753 30.820", "Ga 0.006 -3.675 31.456", "Ga 1.599 -8.267 28.858", "N 1.602 -8.267 25.624", "Ga 0.009 -9.186 26.270", "N 0.007 -9.187 28.215", "N 1.591 -8.265 30.801", "Ga 0.012 -9.177 31.518", "Ga 0.006 -5.512 28.859", "N 0.010 -5.510 25.623", "Ga -1.582 -6.430 26.268", "N -1.583 -6.431 28.213", "N 0.000 -5.513 30.800", "Ga -1.574 -6.417 31.553", "Ga -1.584 -2.756 28.863", "N -1.581 -2.754 25.623", "Ga -3.173 -3.673 26.269", "N -3.172 -3.674 28.214", "N -1.585 -2.761 30.807", "Ga -3.156 -3.676 31.552", "Ga 0.010 -11.022 28.869", "N 0.010 -11.023 25.622", "Ga -4.763 -0.917 26.271", "N -4.762 -0.917 28.217", "N -3.171 -0.002 30.818", "Ga -4.757 -0.920 31.513", "Ga -3.171 -11.023 28.862", "N -3.172 -11.023 25.624", "Ga -1.581 -0.916 26.271", "N -1.581 -0.916 28.217", "N -3.174 -11.019 30.809", "Ga -1.581 -0.917 31.478", "Pt -5.027 -0.096 33.865", "Pt -3.083 -0.698 35.826", "Pt -1.148 -1.300 37.790", "Pt 0.633 -9.864 33.857", "Pt 2.572 -10.491 35.839", "Pt -5.024 -0.087 37.796", "Pt -3.259 -8.671 33.889", "Pt -1.310 -9.264 35.825", "Pt 0.619 -9.868 37.797", "Pt -3.611 -2.535 33.824", "Pt -1.676 -3.153 35.820", "Pt 0.269 -3.755 37.783", "Pt -5.552 -1.917 35.837", "Pt -3.612 -2.536 37.802", "Pt -2.194 -4.971 33.781", "Pt -0.267 -5.597 35.822", "Pt 1.691 -6.206 37.783", "Pt 0.285 -3.756 33.900", "Pt -4.130 -4.365 35.827", "Pt -2.202 -4.977 37.805", "Pt -0.780 -7.414 33.814", "Pt 1.151 -8.040 35.834", "Pt -3.257 -8.658 37.789", "Pt 1.698 -6.214 33.901", "Pt -2.718 -6.809 35.821", "Pt -0.793 -7.417 37.802", "Pt -1.132 -1.297 33.884", "Pt -5.579 -1.917 39.753", "Pt -3.666 -2.515 41.731", "Pt -1.760 -3.114 43.702", "Pt 0.139 -3.714 45.656", "Pt -4.325 -4.312 47.625", "Pt -3.101 -0.685 39.761", "Pt -1.191 -1.286 41.730", "Pt -5.650 -1.890 43.699", "Pt -3.751 -2.489 45.656", "Pt -1.849 -3.087 47.625", "Pt 2.557 -10.487 39.753", "Pt -5.079 -0.067 41.729", "Pt -3.175 -0.665 43.702", "Pt -1.275 -1.264 45.656", "Pt -5.739 -1.862 47.625", "Pt -4.165 -4.368 39.757", "Pt -2.252 -4.964 41.733", "Pt -0.346 -5.565 43.701", "Pt 1.554 -6.164 45.656", "Pt -2.910 -6.763 47.625", "Pt -1.687 -3.132 39.764", "Pt 0.224 -3.738 41.731", "Pt -4.236 -4.341 43.700", "Pt -2.336 -4.939 45.656", "Pt -0.435 -5.538 47.625", "Pt -2.748 -6.815 39.761", "Pt -0.837 -7.413 41.732", "Pt 1.069 -8.016 43.700", "Pt -3.397 -8.615 45.656", "Pt -1.496 -9.213 47.625", "Pt -0.271 -5.580 39.762", "Pt 1.640 -6.192 41.731", "Pt -2.821 -6.793 43.701", "Pt -0.922 -7.389 45.656", "Pt 0.980 -7.988 47.625", "Pt -1.333 -9.262 39.760", "Pt 0.578 -9.862 41.730", "Pt 2.484 -10.466 43.699", "Pt -5.166 -0.039 45.656", "Pt -3.264 -0.637 47.625", "Pt 1.143 -8.031 39.757", "Pt -3.310 -8.644 41.729", "Pt -1.406 -9.242 43.702", "Pt 0.493 -9.840 45.656", "Pt 2.395 -10.438 47.625"], "doped": ["Ga -1.649 -8.306 8.136", "N -3.176 -9.184 7.498", "Ga -1.585 -8.272 13.337", "N -1.578 -8.265 10.094", "Ga -3.175 -9.189 10.732", "N -3.175 -9.189 12.685", "N -1.584 -8.272 15.283", "Ga -3.175 -9.190 15.931", "Ga -3.176 -5.510 8.180", "N 1.597 -6.432 7.554", "Ga -3.175 -5.514 13.340", "N -3.175 -5.513 10.098", "Ga 1.591 -6.437 10.749", "N 1.600 -6.432 12.693", "N -3.175 -5.515 15.285", "Ga 1.599 -6.434 15.931", "Ga -4.839 -2.793 8.135", "N 0.007 -3.677 7.495", "Ga -4.768 -2.759 13.337", "N -4.759 -2.752 10.093", "Ga 0.008 -3.675 10.731", "N 0.008 -3.676 12.684", "N -4.767 -2.759 15.283", "Ga 0.008 -3.678 15.931", "Ga 1.663 -8.306 8.135", "N 0.007 -9.188 7.555", "Ga 1.601 -8.272 13.337", "N 1.593 -8.265 10.093", "Ga 0.008 -9.177 10.749", "N 0.008 -9.190 12.692", "N 1.599 -8.272 15.283", "Ga 0.008 -9.190 15.931", "Ga 0.007 -5.437 8.135", "N -1.583 -6.432 7.554", "Ga 0.008 -5.512 13.337", "N 0.008 -5.520 10.093", "Ga -1.575 -6.437 10.749", "N -1.584 -6.432 12.693", "N 0.008 -5.515 15.283", "Ga -1.583 -6.434 15.931", "Ga -1.513 -2.793 8.135", "N -3.176 -3.670 7.556", "Ga -1.582 -2.759 13.337", "N -1.592 -2.752 10.093", "Ga -3.175 -3.665 10.749", "N -3.175 -3.678 12.693", "N -1.583 -2.759 15.283", "Ga -3.175 -3.677 15.931", "Ga -3.176 -0.007 8.178", "N -4.768 -0.919 7.553", "Ga 0.008 -11.027 13.341", "N 0.008 -11.023 10.096", "Ga -4.771 -0.924 10.749", "N -4.765 -0.919 12.693", "N 0.008 -11.028 15.285", "Ga -4.767 -0.921 15.931", "Ga -3.176 -10.942 8.138", "N -1.583 -0.919 7.553", "Ga -3.175 -11.025 13.337", "N -6.358 -0.011 10.095", "Ga -1.580 -0.924 10.749", "N -1.585 -0.919 12.693", "N -3.175 -11.027 15.283", "Ga -1.583 -0.921 15.931", "H 1.614 -6.422 6.535", "H 0.007 -9.206 6.536", "H -1.600 -6.422 6.535", "H -3.176 -3.690 6.538", "H -4.783 -0.908 6.535", "H -1.569 -0.908 6.535", "Ga -1.583 -8.273 18.524", "N -3.174 -9.191 17.877", "Ga -1.584 -8.275 23.710", "N -1.583 -8.274 20.470", "Ga -3.175 -9.192 21.118", "N -3.176 -9.193 23.064", "Ga -3.174 -5.516 18.523", "N 1.600 -6.435 17.876", "Ga -3.175 -5.518 23.709", "N -3.174 -5.517 20.468", "Ga 1.601 -6.436 21.116", "N 1.600 -6.438 23.062", "Ga -4.766 -2.759 18.524", "N 0.009 -3.678 17.877", "Ga -4.765 -2.761 23.706", "N -4.766 -2.760 20.469", "Ga 0.009 -3.679 21.116", "N 0.008 -3.680 23.061", "Ga 1.600 -8.273 18.524", "N 0.009 -9.191 17.876", "Ga 1.599 -8.275 23.713", "N 1.600 -8.274 20.470", "Ga 0.009 -9.192 21.118", "N 0.008 -9.193 23.064", "Ga 0.009 -5.516 18.524", "N -1.582 -6.435 17.876", "Ga 0.008 -5.519 23.706", "N 0.009 -5.517 20.469", "Ga -1.583 -6.436 21.116", "N -1.584 -6.438 23.061", "Ga -1.583 -2.759 18.524", "N -3.174 -3.678 17.876", "Ga -1.584 -2.761 23.707", "N -1.583 -2.760 20.469", "Ga -3.174 -3.680 21.115", "N -3.175 -3.681 23.059", "Ga 0.009 -11.029 18.524", "N -4.766 -0.922 17.876", "Ga 0.008 -11.031 23.711", "N 0.009 -11.029 20.469", "Ga -4.766 -0.922 21.116", "N -4.767 -0.923 23.061", "Ga -3.174 -11.029 18.524", "N -1.583 -0.922 17.876", "Ga -3.175 -11.031 23.712", "N -3.175 -11.029 20.469", "Ga -1.583 -0.922 21.117", "N -1.584 -0.923 23.062", "Ga -1.577 -8.268 28.905", "N -1.583 -8.276 25.656", "Ga -3.174 -9.193 26.306", "N -3.171 -9.190 28.255", "N -1.566 -8.256 30.861", "Ga -3.178 -9.176 31.492", "Ga -3.168 -5.517 28.892", "N -3.175 -5.519 25.656", "Ga 1.598 -6.435 26.303", "N 1.598 -6.433 28.250", "N -3.167 -5.523 30.839", "Ga 1.562 -6.380 31.453", "Ga -4.768 -2.772 28.912", "N -4.764 -2.762 25.649", "Ga 0.009 -3.680 26.291", "N 0.012 -3.679 28.225", "N -4.860 -2.840 30.868", "Be 0.006 -3.688 31.120", "Ga 1.595 -8.273 28.889", "N 1.598 -8.276 25.660", "Ga 0.006 -9.197 26.306", "N 0.005 -9.202 28.254", "N 1.580 -8.251 30.835", "Ga 0.013 -9.211 31.522", "Ga 0.004 -5.507 28.898", "N 0.008 -5.520 25.650", "Ga -1.582 -6.437 26.300", "N -1.579 -6.438 28.246", "N 0.002 -5.388 30.844", "Ga -1.540 -6.364 31.553", "Ga -1.577 -2.773 28.901", "N -1.585 -2.762 25.651", "Ga -3.175 -3.680 26.303", "N -3.175 -3.680 28.249", "N -1.489 -2.844 30.846", "Ga -3.154 -3.679 31.526", "Ga 0.008 -11.043 28.903", "N 0.008 -11.034 25.657", "Ga -4.766 -0.929 26.305", "N -4.765 -0.933 28.252", "N -3.173 -0.059 30.855", "Ga -4.782 -0.999 31.529", "Ga -3.169 -11.032 28.893", "N -3.174 -11.032 25.659", "Ga -1.583 -0.927 26.306", "N -1.580 -0.929 28.252", "N -3.171 -11.022 30.842", "Ga -1.554 -0.994 31.466", "Pt -5.077 -0.091 33.878", "Pt -3.132 -0.689 35.828", "Pt -1.188 -1.293 37.793", "Pt 0.582 -9.841 33.879", "Pt 2.526 -10.480 35.850", "Pt -5.064 -0.093 37.787", "Pt -3.305 -8.658 33.909", "Pt -1.354 -9.252 35.831", "Pt 0.577 -9.859 37.803", "Pt -3.650 -2.521 33.801", "Pt -1.724 -3.134 35.819", "Pt 0.235 -3.744 37.784", "Pt -5.594 -1.920 35.829", "Pt -3.646 -2.528 37.806", "Pt -2.252 -4.953 33.809", "Pt -0.305 -5.570 35.825", "Pt 1.655 -6.195 37.795", "Pt 0.236 -3.745 33.909", "Pt -4.170 -4.353 35.828", "Pt -2.244 -4.960 37.807", "Pt -0.828 -7.382 33.835", "Pt 1.108 -8.026 35.848", "Pt -3.289 -8.651 37.795", "Pt 1.656 -6.210 33.910", "Pt -2.762 -6.796 35.833", "Pt -0.828 -7.394 37.796", "Pt -1.188 -1.273 33.901", "Pt -5.605 -1.912 39.756", "Pt -3.682 -2.509 41.736", "Pt -1.767 -3.111 43.704", "Pt 0.139 -3.714 45.656", "Pt -4.325 -4.312 47.625", "Pt -3.131 -0.676 39.766", "Pt -1.207 -1.279 41.734", "Pt -5.657 -1.889 43.702", "Pt -3.751 -2.489 45.656", "Pt -1.849 -3.087 47.625", "Pt 2.531 -10.483 39.752", "Pt -5.095 -0.063 41.732", "Pt -3.181 -0.660 43.703", "Pt -1.275 -1.264 45.656", "Pt -5.739 -1.862 47.625", "Pt -4.191 -4.360 39.767", "Pt -2.268 -4.961 41.737", "Pt -0.353 -5.562 43.703", "Pt 1.554 -6.164 45.656", "Pt -2.910 -6.763 47.625", "Pt -1.714 -3.123 39.771", "Pt 0.208 -3.734 41.736", "Pt -4.242 -4.341 43.702", "Pt -2.336 -4.939 45.656", "Pt -0.435 -5.538 47.625", "Pt -2.773 -6.809 39.763", "Pt -0.854 -7.408 41.734", "Pt 1.062 -8.015 43.700", "Pt -3.397 -8.615 45.656", "Pt -1.496 -9.213 47.625", "Pt -0.301 -5.569 39.763", "Pt 1.624 -6.190 41.733", "Pt -2.828 -6.792 43.702", "Pt -0.922 -7.389 45.656", "Pt 0.980 -7.988 47.625", "Pt -1.361 -9.256 39.753", "Pt 0.560 -9.855 41.729", "Pt 2.477 -10.463 43.700", "Pt -5.166 -0.039 45.656", "Pt -3.264 -0.637 47.625", "Pt 1.114 -8.025 39.758", "Pt -3.325 -8.642 41.727", "Pt -1.413 -9.240 43.704", "Pt 0.493 -9.840 45.656", "Pt 2.395 -10.438 47.625"]}, "notes_on_the_results": {"warnings": ["The clean cell has a built-in field, so its band edges are followed to the boundary, and in r²SCAN its barriers change by 0.03 eV for each Å by which that is placed differently.", "In r²SCAN a site about halfway to the interior of GaN differs from the like site there by −0.28 eV, so that reference depends on its depth or its neighbours.", "In r²SCAN the segregation energy from GaN changes by +0.27 eV at the lower density, so the main value isn't a lone dopant's."]}, "run_times": ["r²SCAN relaxation in our DFT code, 20 runs (238 atoms): 792 to 2,914 s each on 16 vCPUs (AMD EPYC).", "search of the dopant's sites with the learned potential PET-MAD (238 atoms): 419 s on 16 vCPUs (AMD EPYC).", "r²SCAN single point in our DFT code, 11 runs (238 atoms): 600 to 3,085 s each on 32 vCPUs (AMD EPYC).", "HSE06 single point in our DFT code, 9 runs (238 atoms): 462 to 661 s each on 32 vCPUs (AMD EPYC).", "r²SCAN single point in our DFT code, 10 runs (238 atoms): 238 to 502 s each on 16 vCPUs (AMD EPYC).", "run in our DFT code that needed a larger machine (238 atoms): 518 s on 32 vCPUs (AMD EPYC).", "HSE06 single point in our DFT code (238 atoms): 411 s on 60 vCPUs (Intel Xeon).", "r²SCAN relaxation in our DFT code, 3 runs (476 atoms): 587 to 2,700 s each on 32 vCPUs (AMD EPYC).", "r²SCAN single point in our DFT code, 3 runs (476 atoms): 948 to 2,423 s each on 60 vCPUs (Intel Xeon).", "run in our DFT code that needed a larger machine (476 atoms): 1,321 s on 60 vCPUs (Intel Xeon).", "r²SCAN band edges of a bulk crystal in our DFT code, 2 runs (4 atoms): 7 to 9 s each on 16 vCPUs (AMD EPYC).", "HSE06 band edges of a bulk crystal in our DFT code (4 atoms): 11 s on 16 vCPUs (AMD EPYC)."]}